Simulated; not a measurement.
{"formula": "AgCu2AsS4", "space_group": "I-42m", "property": "point defect", "of": {"defect": "interstitial S"}, "method": {"name": "r²SCAN supercell at one k-point, searched from several starting structures in PBEsol, corrected for its size, and set against HSE06's band edges", "program": "VASP 6.6.1, with our DFT code for the band edges and the permittivity, and pydefect 0.10.1 for the correction", "known_error": "This sort of defect wasn't checked systematically, but donors' levels deeper than 0.1 eV were 0.4 eV from measured ones on average, and anion vacancies' 0.6 eV; formation energies were 0.5 eV off for Schottky and Frenkel pairs, nearly all in halides, and a like calculation of neutral oxygen vacancies was 0.8 eV off."}, "notes": ["Charges from +2 to −2 were calculated, in a supercell of 48 atoms whose images lie 10.1 Å apart. There, at one mean-value k-point, away from Γ, VASP relaxed 18 defect structures with PBEsol, and then, with r²SCAN, the best at each charge that the defect held. A relaxation stops, often at its first step in the second functional, once it is predicted to gain under 4 meV more in the first or 8 meV in the second, and that gain is counted. One that runs out of steps may have up to 50 meV left. The size correction (after Kumagai and Oba) uses a static permittivity of 12.1 to 13.4 by axis, from our DFT code's perturbation theory with r²SCAN. That functional gives this crystal a direct gap of only 0.41 eV, so the permittivity is a rough one, from a coarse k-mesh that avoids the points of high symmetry.", "The remaining notes are on the crystal's structure and ground state.", "r²SCAN puts Cu's and Ag's filled d levels too high, so such a compound's gap is typically 0.6 to 1.1 eV too narrow, and can close."], "caution": "Some of these results are doubtful; see the notes after them.", "structure": {"cell": {"a": 5.53, "c": 10.172}, "sites": [["Ag", "2a", 0, 0, 0], ["Cu", "4d", 0, 0.5, 0.25], ["As", "2b", 0, 0, 0.5], ["S", "8i", 0.2265, 0.2265, 0.3661]], "relaxed_in": "r²SCAN", "starting_structure": "a calculated one from the Alexandria database"}, "values": {"host_band_gap_eV": 1.2, "stable_charges": [1, 0], "transition_levels": [{"charges": "+1/0", "above_valence_band_eV": 0.57, "below_conduction_band_eV": 0.63}], "formation_energy_with_fermi_level_at_valence_band_top_eV": {"+1": 1.2, "0": 1.76, "-1": 3.46}, "formation_energy_with_fermi_level_in_mid_gap_eV": 1.76, "growth_for_these_energies": {"favours_the_defect": "most", "chemical_potentials_from_elements_at_0_K_eV": {"S": -0.01}, "in_equilibrium_with": ["the phases into which the crystal would decompose, in its place", "solid AgS₂ (structure by analogy)", "solid Ag₇AsS₆ from the Materials Project", "solid Ag₃AsS₄ from the Materials Project"]}, "unpaired_electrons": {"+1": 1, "0": 0}, "capture_of_a_carrier": {"charge_before": 1, "captures": "electron", "zero_phonon_line_eV": 0.63, "relaxation_energy_eV": 0.11, "mean_phonon_energy_meV": 28, "huang_rhys_factor": 4.1, "classical_barrier_to_nonradiative_capture_eV": 0.6, "emission_peak_if_radiative_eV": 0.52, "emission_width_at_300_K_eV": 0.19}}, "ground_state": {"method": "r²SCAN", "program": "our DFT code", "energy_above_hull_meV_per_atom": 21, "magnetic_order": "none"}, "notes_on_the_results": {"notes": ["Aligned by the mean electrostatic potential, HSE06's valence-band top lies 0.59 eV below r²SCAN's, and its conduction-band bottom 0.19 eV above r²SCAN's, whose gap is 0.42 eV with the supercell's settings. Unless it is said below, a deep level stays put while those edges move, so its depth changes by that edge's shift.", "At a charge of 0, it has 1 S at 2.00 Å and 2 Cu at 2.26 to 2.41 Å, and one S atom has moved 0.9 Å away from it. At a charge of +1, with one unpaired electron and 61% of the atoms' spin on two Cu and two S, it has 1 S at 1.99 Å and 2 Cu at 2.30 to 2.38 Å, and one S atom has moved 0.8 Å away from it.", "At a charge of +2 it or the atoms near it can rearrange, but the best such structure that was found misses being stable by 0.03 eV where it comes nearest: it has 1 S at 1.94 Å and 1 Cu at 2.27 Å, and one Ag atom has moved 0.8 Å away from it.", "These energies put the crystal 21 meV per atom above its competing phases of other formulas, which is within the functional's error, so it is taken as level with them, which narrows the chemical potentials' range or fixes them. From its element at 0 K, whatever else that would form, it costs 0.01 eV less.", "At a charge of +1 the defect can capture an electron from the conduction-band bottom, which frees 0.63 eV. The atoms then move, by 3.0 amu^½ Å in mass-weighted distance, and give 0.11 eV to phonons, so the emission peaks at 0.52 eV. Of that relaxation, 0.03 eV is the correction for the cell's size, mostly for the ions' polarisation beyond it. The motion and its forces are only those within the cell. By the forces that set off that motion, the phonons' mean energy is 28 meV, and so the Huang–Rhys factor is 4.1. That makes the band 0.13 eV wide at half its height in the cold, and 0.19 eV at 300 K. The two states' parabolas cross 0.60 eV up, which is the classical barrier to capture without light. Any error in HSE06's gap passes into these energies. Stiff modes rule the phonons' mean energy, so the Huang–Rhys factor is a lower bound. In our tests in GaN, this method's emission peaks were 0.15 to 0.9 eV too low.", "These numbers aren't settled, and are only for information. With the Fermi level at the valence-band top, the formation energy came out at 1.23 eV at a charge of +2 and 4.75 eV at −2.", "The level (+1/0) lies inside r²SCAN's own valence band, and would leave the gap if it moved with that edge to HSE06's. Each charge's spin was chosen at a k-point that splits degenerate levels, and in PBEsol unless another came close there, so a higher one may be the true one. Only its likeliest places were calculated, so a lower one may have been missed. Only the nearest neighbours are listed, so longer bonds may be left out."]}, "run_times": {"this_property": ["Our DFT code, r²SCAN single point (8 atoms, 75 k-points): 4 s on 4 vCPUs (AMD EPYC 9R45).", "Our DFT code, HSE06 single point with band energies (8 atoms, 5×5×5 k-mesh, bands at 1 k-point): 59 s on 16 vCPUs (AMD EPYC).", "Our DFT code, r²SCAN single point with band energies (8 atoms, 147 k-points, bands at 4 k-points): 10 s on 4 vCPUs (AMD EPYC).", "Our DFT code, r²SCAN DFPT permittivity and Born charges with their ground state (8 atoms, 75 k-points): 13 min on 4 vCPUs (Intel Xeon Platinum 8488C).", "Our DFT code, r²SCAN DFPT Γ-point phonons with their ground state (8 atoms, 75 k-points): 22 min on 4 vCPUs (Intel Xeon 6975P-C).", "pydefect, finite-size charge corrections, 18 runs: 1 to 3 s each on 4 vCPUs, summing to 36 s.", "Its runs, timed or not, include those on the perfect crystal, and any on an element, but not those behind its hull of competing phases."]}}